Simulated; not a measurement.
{"formula": "PbTeO3", "space_group": "P4_1", "property": "point defect", "of": {"defect": "interstitial Te"}, "method": {"name": "r²SCAN supercell at one k-point, searched from several starting structures in PBEsol, corrected for its size, and set against HSE06's band edges", "program": "VASP 6.6.1, with our DFT code for the band edges and the permittivity, and pydefect 0.10.1 for the correction"}, "notes": ["Charges from +6 to 0 were calculated, in a supercell of 80 atoms whose images lie 10.7 Å apart. There, at one mean-value k-point, away from Γ, VASP relaxed 26 defect structures with PBEsol, and then, with r²SCAN, the best at each charge that the defect held. A relaxation stops, often at its first step in the second functional, once it is predicted to gain under 4 meV more in the first or 8 meV in the second, and that gain is counted. One that runs out of steps may have up to 50 meV left. The size correction (after Kumagai and Oba) uses a static permittivity of 22 to 28 by axis.", "The band edges are HSE06's, by our DFT code, 3.8 eV apart. Aligned by the mean electrostatic potential, HSE06's valence-band top lies 0.46 eV below r²SCAN's, and its conduction-band bottom 0.20 eV above r²SCAN's, whose gap is 3.16 eV with the supercell's settings. These values leave out spin–orbit coupling, which narrows the ground state's gap by 0.19 eV. Unless it is said below, a deep level stays put while those edges move, so its depth changes by that edge's shift.", "Each charge's spin was chosen at a k-point that splits degenerate levels, and in PBEsol unless another came close there, so a higher one may be the true one. Only its likeliest places were calculated, so a lower one may have been missed. Only the nearest neighbours are listed, so longer bonds may be left out.", "The remaining notes are on the crystal's structure and ground state.", "The gap in r²SCAN is typically 20 to 30% too narrow, by our tests.", "With spin–orbit coupling a gap in r²SCAN is usually too narrow, so it needn't be nearer the real one than the gap without."], "caution": "Some of these results are doubtful; see the notes after them.", "values": {"stable_charges": null, "transition_levels": null, "formation_energy_with_fermi_level_at_valence_band_top_eV": null, "formation_energy_with_fermi_level_in_mid_gap_eV": null}, "structure": {"cell": {"a": 5.363, "c": 11.998}, "sites": [["Pb", "4a", 0.2442, 0.2441, 0], ["Te", "4a", 0.2497, 0.2562, 0.4913], ["O", "4a", 0.018, 0.6143, 0.3387], ["O", "4a", 0.0634, 0.8801, 0.9521], ["O", "4a", 0.1215, 0.4773, 0.5976]], "relaxed_in": "r²SCAN", "starting_structure": "a calculated one from the Materials Project"}, "ground_state": {"method": "r²SCAN", "program": "our DFT code", "energy_above_hull_meV_per_atom": 0, "magnetic_order": "none"}, "notes_on_the_results": {"notes": ["The defect's levels aren't settled, since at a charge of +6 the whole cell rearranged. Started from the same rearrangement, the perfect supercell gains nothing that matters in PBEsol, so the rearrangement is the defect's own, and reaches too far for this cell.", "The study goes on without counting those runs of the defect, so none of the numbers below is settled. As the Fermi level rises through the gap, the defect's charge goes from +5 to +4, then 0. (+5/+4) lies 0.71 eV above the valence-band top and 3.12 eV below the conduction-band bottom. (+4/0) lies 2.10 eV above the valence-band top and 1.72 eV below the conduction-band bottom. It takes more than one electron at once (negative U), and there the charge +3 lies 0.29 eV higher, +2 lies 0.01 eV higher and +1 lies 0.27 eV higher.", "At a charge of +4, it has 5 O at 1.95 to 2.27 Å, and one O atom has moved 1.1 Å off its site. At a charge of +5, with one unpaired electron and 73% of the atoms' spin on one Te and three O, it has 5 O at 1.91 to 2.10 Å, and one Pb atom has moved 0.9 Å away from it. At a charge of 0, it has 2 O at 2.16 to 2.20 Å, and one Pb atom has moved 0.8 Å away from it.", "Formation energy, not settled: 2.52 eV with the Fermi level in mid-gap (−5.83 eV at the valence-band top and 3.29 eV at the conduction-band bottom), under the conditions of growth that favour the defect most, with a chemical potential, counted from the element at 0 K, of 0.00 eV for Te, in equilibrium with solid Pb₂Te₃O₈ from the Materials Project and solid PbTe from the Materials Project. Under the conditions that favour it least, it costs 0.88 eV more. Where the energy is below zero, the defect would form until it had moved the Fermi level.", "At a charge of +1 the defect can capture an electron from the conduction-band bottom, which frees 1.98 eV. Its luminescence isn't settled, since its levels aren't, so these numbers are only for information. The atoms then move, by 5.9 amu^½ Å in mass-weighted distance, and give 0.72 eV to phonons, so the emission peaks at 1.27 eV. Of that relaxation, 0.25 eV is the correction for the cell's size, mostly for the ions' polarisation beyond it. The motion and its forces are only those within the cell. By the forces that set off that motion, the phonons' mean energy is 42 meV, and so the Huang–Rhys factor is 17. That makes the band 0.41 eV wide at half its height in the cold, and 0.50 eV at 300 K. The two states' parabolas cross 0.56 eV up, which is the classical barrier to capture without light. Any error in HSE06's gap passes into these energies. This capture is at the level (+1/0), 1.84 eV above the valence-band top and 1.98 eV below the conduction-band bottom. That isn't among the levels above, since the state at a charge of +1 misses being stable by 0.27 eV where it comes nearest. In that state, with one unpaired electron and 47% of the atoms' spin on one Te, it has 2 O at 2.06 to 2.23 Å, and one Pb atom has moved 0.9 Å away from it.", "At a charge of +6 at least one starting structure didn't settle, or rearranged the whole cell, and is left out. No run was made at a negative charge, since the search stops where PBEsol shows no level of the defect's own for more electrons, so such a state isn't ruled out. At a charge of +5 the correction for the cell's size is 2.4 eV. It takes the charge as a point, and hasn't been tested here at so high a charge, so what rests on that state is less sure than usual.", "These further numbers aren't settled. Another state at a charge of +6 isn't counted, since the whole cell rearranged. If it is counted, then by r²SCAN's own states, at +6, +5, +4, +3, +2, +1 and 0, (+6/+4) lies 0.85 eV above the valence-band top."], "on_the_method": {"known_error": "This sort of defect wasn't checked systematically, but donors' levels deeper than 0.1 eV were 0.4 eV from measured ones on average, and anion vacancies' 0.6 eV; formation energies were 0.5 eV off for Schottky and Frenkel pairs, nearly all in halides, and a like calculation of neutral oxygen vacancies was 0.8 eV off."}}, "run_times": {"this_property": ["Our DFT code, r²SCAN single point (20 atoms, 36 k-points): 16 s on 4 vCPUs (Intel Xeon 6975P-C).", "Our DFT code, HSE06 single point with band energies (20 atoms, 16 k-points, bands at 3 k-points): 86 s on 16 vCPUs (Intel Xeon).", "Our DFT code, r²SCAN single point with band energies (20 atoms, 64 k-points, bands at 4 k-points): 12 s on 4 vCPUs (AMD EPYC 9R45).", "Our DFT code, r²SCAN DFPT Γ-point phonons, permittivity and Born charges with their ground state (20 atoms, 36 k-points, further k-points of its own for the field's response): 4.5 min on 4 vCPUs (Intel Xeon Platinum 8375C).", "pydefect, finite-size charge corrections, 29 runs: 1 to 4 s each on 4 vCPUs (AMD EPYC), summing to 74 s.", "Its runs, timed or not, include those on the perfect crystal, and any on an element, but not those behind its hull of competing phases."]}}